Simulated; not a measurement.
{"formula": "V2Co9Ni", "space_group": "P4/mmm", "property": "relaxed structure and formation energy", "method": {"name": "r²SCAN", "program": "dft", "known_error": "On magnetic metals in our tests, it missed measured formation enthalpies by 0.08 eV per atom and volumes by 2% on average. Its competing phases and elements may have used any of our builds. Put on one zero, their energies agreed within 0.13 meV per atom in nine of ten, but about one magnetic run in fifty ended in another state."}, "notes": ["A learned potential took the relaxation's first steps, and DFT finished it. No distortion of lower symmetry was looked for, except any that an order of spins or orbitals brings, so the crystal may be unstable against one.", "The hull is built from a list of measured and predicted phases of these elements, in the same method. Most of those were relaxed by a learned potential and then loosely by DFT, which in a few left the potential's cell as it was.", "In our tests the cohesive energies of 22 transition metals missed by 0.4 eV per atom on average, and a compound carries its elements' errors in proportion.", "The states at the Fermi level are averaged over about 0.1 eV.", "A label such as Co1 counts that element's sites, in the structure's order.", "The formation energy is relative to bcc V, ferromagnetic fcc Co (lower in r²SCAN than its usual form) and ferromagnetic fcc Ni.", "Our list of phases has no other structure of this formula, so none was compared.", "r²SCAN puts the magnetic metals Cr, Fe and Co too low in energy beside many of their compounds, so one that has been made can seem unstable, most of all where that element is among its competing phases. In our tests, the formation energies of CoSb, Co₂P, Zr₂Co, HfCo₂, FeGe, FeSi and Cr₃Si lay about 0.1 to 0.2 eV per atom above measured ones, but those of Pt's alloys with Cr or Fe (CrPt₃, FePt, FePt₃ and Fe₃Pt) lay about as far below.", "r²SCAN can give a metal moments that are too large, or that the real one lacks, and can choose the wrong order."], "values": {"formation_energy_eV_per_atom": -0.004, "energy_above_hull_meV_per_atom": 64, "cohesive_energy_eV_per_atom": 4.71, "band_gap_eV": 0.0, "states_at_fermi_level_per_eV_per_atom": 0.92, "unenhanced_sommerfeld_coefficient_mJ_per_K2_per_mol_of_atoms": 2.16, "density_g_per_cm3": 8.81, "volume_Å3_per_atom": 10.85, "magnetic_order": "ferrimagnetic", "kind_of_order_is_decided_in_this_method": true, "net_moment_μB_per_formula_unit": 10.48, "dimensions_of_bonding": 3, "is_polar": false, "nearest_neighbours_Å": {"Co–Co": 2.45, "Co–Ni": 2.45, "V–Co": 2.47}, "neighbours": {"V": "12 Co (4 at 2.47, 4 at 2.48 and 4 at 2.54 Å) [cuboctahedron]", "Co1": "8 Co at 2.45 Å and 4 Ni at 2.48 Å [cuboctahedron]", "Co2": "4 V at 2.47 Å and 8 Co (4 at 2.48 and 4 at 2.49 Å) [cuboctahedron]", "Co3": "4 V at 2.48 Å and 8 Co (4 at 2.49 and 4 at 2.52 Å) [cuboctahedron]", "Co4": "8 Co (2 at 2.45, 4 at 2.48 and 2 at 2.52 Å), 2 Ni at 2.45 Å and 2 V at 2.54 Å [cuboctahedron]", "Ni": "12 Co (8 at 2.45 and 4 at 2.48 Å) [cuboctahedron]"}, "shortest_distances_of_other_pairs_Å": {"V–V": 3.49, "Ni–Ni": 3.51, "V–Ni": 3.56}, "lowest_mixture_of_other_formulas": [{"formula": "Co", "share_of_atoms": 0.611}, {"formula": "VCo", "space_group": "Pm-3m", "share_of_atoms": 0.278, "formation_energy_eV_per_atom": -0.155, "structure_is_from": "the Materials Project"}, {"formula": "VNi3", "space_group": "I4/mmm", "share_of_atoms": 0.111, "formation_energy_eV_per_atom": -0.223, "structure_is_from": "the Materials Project"}], "energy_above_that_mixture_meV_per_atom": 64}, "structure": {"cell": {"a": 3.505, "c": 10.6}, "sites": [["V", "2g", 0, 0, 0.3355], ["Co", "1c", 0.5, 0.5, 0], ["Co", "2e", 0, 0.5, 0.5], ["Co", "2h", 0.5, 0.5, 0.3329], ["Co", "4i", 0, 0.5, 0.162], ["Ni", "1a", 0, 0, 0]], "relaxed_in": "r²SCAN", "before_relaxation": {"source": "a calculated one from the Alexandria database", "space_group": "P4/mmm", "cell": {"a": 3.529, "c": 10.636}, "sites": [["V", "2g", 0, 0, 0.3347], ["Co", "1c", 0.5, 0.5, 0], ["Co", "2e", 0, 0.5, 0.5], ["Co", "2h", 0.5, 0.5, 0.3337], ["Co", "4i", 0, 0.5, 0.1639], ["Ni", "1a", 0, 0, 0]]}}, "run_times": {"relaxation_and_ground_state": ["The learned potential PET-OMat, first guess at the structure, which DFT may not use (12 atoms): 8 s on 4 vCPUs (Intel Xeon).", "r²SCAN single point, 2 runs (12 atoms, spin-polarised): 81 s (100 k-points) and 2.1 min (256 k-points, light settings) on 4 vCPUs (Intel Xeon).", "r²SCAN single point, 5 runs (12 atoms, 256 k-points, spin-polarised, light settings): 53 s to 3.3 min each on 16 vCPUs, summing to 8.3 min.", "r²SCAN relaxation, 3 runs (12 atoms, spin-polarised): from 19 s (288 k-points, 6 steps) to 25 s (288 k-points, 7 steps) on 16 vCPUs (AMD EPYC), summing to 67 s.", "r²SCAN single point, 60 runs (12 atoms, 256 k-points, light settings): from 20 s to 3.6 min (both of those: spin-polarised) on 4 vCPUs (Intel Xeon), summing to 62 min.", "r²SCAN single point, 10 runs (spin-polarised): from 9 s (12 atoms, 726 k-points) to 41 s (12 atoms, 704 k-points) on 16 vCPUs, summing to 4.2 min.", "r²SCAN single point, with its SCF unconverged, 5 runs (12 atoms, 256 k-points, spin-polarised, light settings): 6.7 to 12 min each on 4 vCPUs (Intel Xeon), summing to 43 min.", "r²SCAN single point with band energies (12 atoms, 726 k-points, bands at 164 k-points, spin-polarised): 14 s on 16 vCPUs (AMD EPYC).", "Together these used 11 vCPU-hours."]}}